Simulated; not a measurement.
{"formula": "C12H16Cl2MnN2O3", "space_group": "P-1", "property": "orbital make-up of the electronic states", "method": {"name": "r²SCAN+rVV10, with Löwdin's projections of the states", "program": "our DFT code", "known_error": "In our tests on 61 crystals, our DFT code and VASP agreed within 0.05 eV on a centre and 1 point on a share nine times in ten, but another choice of orbitals often changes a share by 10 to 60% of itself, and typically moves a centre by 0.1 eV, or by 0.3 for an early metal's d and 0.7 for a metal's p."}, "notes": ["Our DFT code projects the states on free atoms' orbitals, made orthogonal by Löwdin's method, and our own script averages over energy, so counts and shares are approximate.", "A shell's centre is the mean energy of the middle 80% of its filled states, over all its element's atoms, and its marks are the means around their 10% and 90% points. Its count includes its share of the bonds, so a formally empty shell has one too.", "What a shell has below the lowest energy that is counted, as in the 2s bands of N, O and F, is left out, so its count can be short.", "Energies are from the valence-band top, and states are counted down to −12 eV. A shell may have gaps between its marks, so its centre is a mean and needn't be a level. Weight in a distant band can pull a mark far out, and the centre too.", "The shares of the highest filled and the lowest empty state are means over any states that are degenerate with them. Those within 0.3 eV can differ, since a flatter band nearby can outweigh that state.", "The rest of the states lies in shells that aren't named, such as most elements' outer s, or in no orbital, as between the atoms. Most metals' empty p shells aren't projected on, so their neighbours' counts and shares take in part of that weight.", "The remaining notes are on the crystal's structure and ground state.", "Without a U, the gap in r²SCAN+rVV10 of a compound with moments on an open d shell can be several times too narrow.", "r²SCAN+rVV10 can choose the wrong magnetic order, or give one to a crystal that really has none."], "structure": {"cell": {"a": 7.825, "b": 9.594, "c": 11.196, "alpha": 71.73, "beta": 70.31, "gamma": 75.56}, "sites": [["N", "2i", 0.0073, 0.0025, 0.2664], ["N", "2i", 0.2218, 0.6786, 0.0358], ["H", "2i", 0.0696, 0.3209, 0.6428], ["H", "2i", 0.0979, 0.4458, 0.3086], ["H", "2i", 0.0996, 0.4692, 0.7472], ["H", "2i", 0.1094, 0.7294, 0.5126], ["H", "2i", 0.1392, 0.33, 0.1094], ["H", "2i", 0.2164, 0.1823, 0.3771], ["H", "2i", 0.2703, 0.9964, 0.6884], ["H", "2i", 0.3598, 0.8194, 0.5464], ["H", "2i", 0.3471, 0.3448, 0.8829], ["H", "2i", 0.3808, 0.7924, 0.8624], ["H", "2i", 0.3757, 0.7795, 0.2414], ["H", "2i", 0.3795, 0.5585, 0.402], ["H", "2i", 0.3855, 0.0833, 0.1239], ["H", "2i", 0.427, 0.9742, 0.2741], ["H", "2i", 0.4739, 0.5818, 0.7561], ["H", "2i", 0.4784, 0.3498, 0.5993], ["Mn", "2i", 0.1, 0.8727, 0.118], ["C", "2i", 0.0406, 0.5435, 0.2431], ["C", "2i", 0.0765, 0.8042, 0.5753], ["C", "2i", 0.1048, 0.1471, 0.3628], ["C", "2i", 0.1418, 0.0504, 0.284], ["C", "2i", 0.1573, 0.5514, 0.1048], ["C", "2i", 0.1679, 0.9517, 0.6722], ["C", "2i", 0.1977, 0.4299, 0.0517], ["C", "2i", 0.2162, 0.8547, 0.5929], ["C", "2i", 0.3126, 0.4387, 0.9255], ["C", "2i", 0.3327, 0.6867, 0.9134], ["C", "2i", 0.3363, 0.9964, 0.2119], ["C", "2i", 0.383, 0.5698, 0.8549], ["O", "2i", 0.0374, 0.6735, 0.279], ["O", "2i", 0.3484, 0.8682, 0.1707], ["O", "2i", 0.4323, 0.6499, 0.3573], ["Cl", "2i", 0.2022, 0.0819, 0.9253], ["Cl", "2i", 0.3005, 0.341, 0.4936]], "relaxed_in": "r²SCAN+rVV10", "starting_structure": "a measured one from the Crystallography Open Database"}, "values": {"filled_shells": {"N 2p": {"electrons_per_atom": 3.3, "centre_eV": -5.16, "lower_mark_eV": -9.2, "upper_mark_eV": -2.9}, "H 1s": {"electrons_per_atom": 0.6, "centre_eV": -6.86, "lower_mark_eV": -9.7, "upper_mark_eV": -3.7}, "Mn 3d": {"electrons_per_atom": 5.2, "centre_eV": -1.93, "lower_mark_eV": -4.3, "upper_mark_eV": -0.1}, "C 2p": {"electrons_per_atom": 2.6, "centre_eV": -5.99, "lower_mark_eV": -9.5, "upper_mark_eV": -2.6}, "O 2p": {"electrons_per_atom": 4.8, "centre_eV": -5.48, "lower_mark_eV": -9.1, "upper_mark_eV": -2.6}, "Cl 3p": {"electrons_per_atom": 5.7, "centre_eV": -2.77, "lower_mark_eV": -4.1, "upper_mark_eV": -2.0}}, "shares_within_0.3_eV_of_the_valence_band_top_percent": {"Mn 3d": 60, "Cl 3p": 13, "N 2p": 10, "O 2p": 7, "C 2p": 3, "H 1s": 1, "the rest": 6}, "shares_within_0.3_eV_of_the_conduction_band_bottom_percent": {"C 2p": 68, "N 2p": 20, "Mn 3d": 5, "H 1s": 1, "the rest": 5}, "shares_of_the_highest_filled_state_percent": {"Mn 3d": 59, "N 2p": 15, "Cl 3p": 8, "O 2p": 5, "C 2p": 4, "H 1s": 1, "the rest": 7}, "shares_of_the_lowest_empty_state_percent": {"C 2p": 65, "N 2p": 22, "Mn 3d": 5, "H 1s": 1, "the rest": 5}}, "ground_state": {"method": "r²SCAN+rVV10", "program": "our DFT code", "energy_above_hull_meV_per_atom": 185, "magnetic_order": "antiferromagnetic"}, "notes_on_the_results": {"notes": ["The remaining notes are on the crystal's structure and ground state.", "Its volume ends 6% smaller than in the measured structure from which it began. The calculation leaves out thermal and zero-point expansion."]}, "run_times": {"this_property": ["Our DFT code, r²SCAN+rVV10 single point with density of states (72 atoms, 36 k-points, 336-point k-mesh for the density of states, spin-polarised): 25 min on 16 vCPUs (Intel Xeon)."]}}